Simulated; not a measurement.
{"formula": "KBa2P", "space_group": "R3m", "property": "band gap", "method": {"name": "HSE06, without phonons or spin–orbit coupling", "program": "dft", "known_error": "In our tests HSE06 closed several narrow gaps, of up to 0.3 eV, and an optical one of 0.75 eV. A zero can also be false where the real crystal has a lower symmetry."}, "caution": "The crystal's structure or ground state is in some doubt; see the notes after the results.", "structure": {"cell": {"a": 4.644, "c": 35.52}, "sites": [["K", "3a", 0, 0, 0], ["Ba", "3a", 0, 0, 0.2151], ["Ba", "3a", 0, 0, 0.4527], ["P", "3a", 0, 0, 0.834]], "relaxed_in": "r²SCAN+rVV10", "starting_structure": "a calculated one from the Alexandria database"}, "values": {"band_gap_eV": 0.0}, "ground_state": {"method": "r²SCAN+rVV10", "program": "dft", "energy_above_hull_meV_per_atom": 30, "band_gap_eV": 0.0, "magnetic_order": "ferromagnetic", "kind_of_order_is_decided_in_this_method": false}, "notes_on_the_results": {"notes": ["Neither spin has a gap at the Fermi level in HSE06.", "The remaining notes are on the crystal's structure and ground state.", "The magnetic order is undecided, since no order with opposed spins was tried. DFT often gives a metal weak moments that the real one lacks, so this one's may not be real."]}, "run_times": {"this_property": ["HSE06 single point with band energies (4 atoms, 100 k-points, bands at 5 k-points, spin-polarised): 46 s on 16 vCPUs (Intel Xeon)."]}}